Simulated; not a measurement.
{"step": "C2H2* → CHC* + H*", "face": "ε-TaN(10-11)", "about": "Part of a network of reactions for the thermal atomic layer deposition of TaN on itself. The slab was cut from the crystal at rev-vdW-DF2's lattice (a = 5.210, c = 2.913 Å), and is 9.2 Å thick, with its lowest 58% of atoms held and N outermost. In rev-vdW-DF2 it had the lowest surface energy of 12 endings with the film's own formula, of 4 low-index faces that aren't polar, each in its smallest cell. In rev-vdW-DF2's tests of this slab with Cl, CO and an adatom, a finer k-mesh than the energies' moved an energy of adsorption by up to 0.02 eV (0.7%), a wider cell (where the site was the same) by 0.006 eV (0.3%), and more held layers by 0.03 eV (1.1%), where the percentages are of those energies' mean size. Vibrations are taken on a rigid slab, so by the reduced mass the stretch of a bond to one of its N, other than H's, can be a quarter or more too low. The film is taken to be this form of the crystal, though it may grow in another, or be amorphous.", "method": "Plane-wave PAW DFT in our DFT code. rev-vdW-DF2 made the structures and vibrations, from starts that learned potentials proposed, and r²SCAN+rVV10, optB88-vdW and RPBE are single points on those structures. optB88-vdW is close kin to rev-vdW-DF2, so their agreement shows little, and RPBE has no dispersion, so it binds large fragments too weakly. A star marks what is adsorbed. Each fragment is alone in its cell on a clean face, where a film that grows is crowded and rough. Energies are electronic, with no zero-point energy unless they say so. The slab is Ta48N48, with its lowest 56 atoms held, in a cell of 1.12 nm² by 25 Å, with a dipole correction. Its k-mesh is 2×2 shifted for structures and 3×3 shifted for energies, which are extrapolated from a Gaussian smearing of 0.2 eV. Each energy had a search for lower electronic states. rev-vdW-DF2's also tested for a magnet, and the other methods have spin only where it found one. Wavenumbers are with the slab held still, so by the reduced mass the stretch of a bond to one of its atoms is too low, by up to about half where that atom is much the lighter. Reactants and products are each at their lowest found, and apart, from runs that aren't among those timed here. Free molecules and solids were relaxed in rev-vdW-DF2 too, in cells and meshes of their own, and each method has one cutoff for them and the slab. Atoms count as bonded within 1.22 times the sum of their covalent radii plus 0.1 Å, and hollows of different stacking aren't told apart.", "search": "The learned potential PET-MAD began 18 scans and 40 guesses with the bonds half made, and refined the lowest, which it also tried at 24 other places. Another learned potential climbed from 32 copies of the lowest tops. DFT tried 3 of the lowest paths, and a lower one may exist. Moves between sites and conformers are taken to be faster than the step. One calculator jumped between all these structures, which is the likely cause of any warning on its trajectory's energy.", "known_errors": ["Against 15 barriers of small molecules on Ru, Rh, Ir and NiAl, derived from measurements (three are those of functionals that match molecular beams, one of them RPBE), the mean absolute error was 0.41 eV (46% of the mean size) in rev-vdW-DF2, 0.50 (55%) in r²SCAN+rVV10, 0.35 (39%) in optB88-vdW and 0.16 (18%) in RPBE. On average rev-vdW-DF2 put the 7 from the gas 0.56 eV (77%) too low, the 5 splittings on the surface 0.29 eV (31%) too low and the 3 recombinations 0.28 eV (22%) too high. In rev-vdW-DF2, 29 differences between them of over 0.2 eV (0.87 on average) were 58% off, and 86% had the right sign. So rev-vdW-DF2 missed our pass mark (0.2 eV and 25%, with differences under 50% off and 85% right in sign). RPBE met it. Trends between faces are barely tested. No measured case had a halogen, a precursor or a large ligand, or was on Mo or a silicide.", "A random 162 steps were searched again on PET-MAD alone, about three times as hard and from another seed. In rev-vdW-DF2 its top was over 0.1 eV lower (about 14% of a typical barrier) in 24, and that much higher in 11. Only 10 of the lower ones were converged saddles that lead to the products, and those were at most 0.5 eV lower.", "As a test of the program alone, VASP made r²SCAN+rVV10 single points on the same structures for 1099 steps of smaller fragments without spin. Its barriers differed from our DFT code's by a mean 0.004 eV (0.6% of their mean size), and by at most 0.03."], "outcome": "The top is a saddle that was converged on DFT's forces, with a negative curvature along its mode. DFT relaxations from its two sides gave the structures before and after it. Those could stop at 0.05 eV/Å, so either may be a shelf and no true minimum.", "top_above_the_reactants_eV": {"rev-vdW-DF2": 1.29, "r²SCAN+rVV10": 1.4, "optB88-vdW": 1.29, "RPBE": 1.41, "range": "0.12 eV, 9% of their mean size (0.11 eV without RPBE)"}, "top_above_the_free_molecule_eV": {"rev-vdW-DF2": -2.34, "r²SCAN+rVV10": -2.56, "optB88-vdW": -2.3, "RPBE": -1.5, "range": "1.06 eV, 49% of their mean size (0.26 eV without RPBE)", "signs": "agree"}, "reaction_energy_eV": {"rev-vdW-DF2": 0.04, "r²SCAN+rVV10": 0.06, "optB88-vdW": 0.06, "RPBE": 0.17, "range": "0.13 eV, of values near zero (0.02 eV without RPBE)", "signs": "agree"}, "rates": {"about": "By transition-state theory, at kT/h over the highest in free energy of the top and the two sides, with no tunnelling, diffusion or count of equivalent paths. Where two fragments meet, a constant is per site, and is to be multiplied by both coverages. The adsorbate's atoms vibrate harmonically on a rigid slab, with imaginary modes and those under 50 cm⁻¹ raised to that, which understates the entropy of what is loosely bound.", "°C": [200, 300, 400], "forward": {"rev-vdW-DF2_zero_point_change_to_the_top_eV": -0.18, "rev-vdW-DF2_prefactor_over_the_top_at_300_°C_per_s": "1.5e+13", "log10_rate_constant_per_s": {"rev-vdW-DF2": [1.2, 3.3, 4.9], "r²SCAN+rVV10": [0.0, 2.4, 4.0], "optB88-vdW": [1.2, 3.3, 4.9], "RPBE": [-0.1, 2.3, 4.0], "range": [1.3, 1.0, 0.9], "range_without_RPBE": [1.2, 0.9, 0.9]}}, "backward": {"rev-vdW-DF2_zero_point_change_to_the_top_eV": -0.07, "rev-vdW-DF2_prefactor_over_the_top_at_300_°C_per_s": "1.5e+13", "log10_rate_constant_per_s": {"rev-vdW-DF2": [0.5, 2.8, 4.4], "r²SCAN+rVV10": [-0.5, 2.0, 3.7], "optB88-vdW": [0.8, 3.0, 4.6], "RPBE": [0.6, 2.9, 4.5], "range": [1.3, 1.0, 0.9], "range_without_RPBE": [1.3, 1.0, 0.9]}}, "from_the_gas": {"about": "Of an ideal gas that is trapped at every collision, and then either leaves or takes this step, on 15 sites a nm².", "collisions_per_site_and_s_at_10_Pa": [16000.0, 14000.0, 13000.0], "log10_chance_per_collision": {"rev-vdW-DF2": [0.0, 0.0, 0.0], "r²SCAN+rVV10": [0.0, 0.0, 0.0], "optB88-vdW": [0.0, 0.0, 0.0], "RPBE": [0.0, 0.0, 0.0], "range": [0.0, 0.0, 0.0], "range_without_RPBE": [0.0, 0.0, 0.0]}}}, "in_rev-vdW-DF2": {"apart": {"C2H2*": "C to 2 Ta; C to 3 Ta", "CHC*": "C to 3 Ta (×2)", "H*": "H to 2 Ta"}, "along_the_path": {"before": {"eV_against_the_top_on_the_structures_mesh": -1.22, "parting_C1–H2_Å": 1.11, "bonded": "C to 3 Ta; C to 2 Ta"}, "top": {"eV_against_the_top_on_the_structures_mesh": 0.0, "parting_C1–H2_Å": 1.88, "bonded": "C to 4 Ta; H to 1 Ta; C to 2 Ta"}, "after": {"eV_against_the_top_on_the_structures_mesh": -1.02, "parting_C1–H2_Å": 4.43, "bonded": "C to 3 Ta; H to 2 Ta; C to 2 Ta"}}, "at_the_top": {"bonds_to_the_slab_Å": {"C1–Ta(s)": [2.13, 2.45, 2.75, 2.78], "H2–Ta(s)": [1.88], "C3–Ta(s)": [2.2, 2.34]}, "own_bonds_Å": {"C1–C3": 1.38, "C3–H4": 1.09}, "bader_charge_e": -1.49, "bader_charges_e": {"C1": -0.65, "H2": -0.31, "C3": -0.62, "H4": 0.09}, "work_function_eV": {"clean": 4.28, "with_it": 4.56}, "d_band_centre_of_the_bonded_atoms_when_clean_eV": 0.9, "largest_move_of_a_slab_atom_Å": 0.13, "wavenumbers_cm-1": "825i 244 293 385 450 492 552 737 909 1278 1415 3055", "structure_Å": "C1 0.00 0.00 0.50; H2 -0.01 -1.76 1.18; C3 1.01 0.87 0.82; H4 1.82 0.76 1.54; Ta(s) 1.76 -0.04 -1.21; Ta(s) -1.67 -0.04 -0.83; Ta(s) 0.46 2.56 -0.48; Ta(s) 0.48 -2.54 -0.46"}}, "notes": ["No barrier was sought between the gas and its adsorbed state."], "run_times": ["a search for a fragment's poses with the learned potential PET-MAD (100 atoms): 235 s on 16 vCPUs (Intel Xeon).", "a search for a step's saddles with the learned potential PET-MAD (100 atoms): 380 s on 16 vCPUs (AMD EPYC).", "rev-vdW-DF2 search for a saddle and its ends in our DFT code, with the learned potential PET-MAD choosing the steps (100 atoms): 1,267 s on 16 vCPUs (AMD EPYC).", "rev-vdW-DF2 relaxation of a slab in our DFT code (96 atoms): 72 s on 16 vCPUs (AMD EPYC).", "rev-vdW-DF2 single point on a slab in our DFT code, with a search for lower electronic states, 3 runs (96 to 100 atoms): 51 to 1,076 s each on 16 vCPUs (Intel Xeon).", "r²SCAN+rVV10 single point on a slab in our DFT code, with a search for lower electronic states, 2 runs (96 to 100 atoms): 310 to 514 s each on 16 vCPUs (AMD EPYC, Intel Xeon).", "optB88-vdW single point on a slab in our DFT code, with a search for lower electronic states, 2 runs (96 to 100 atoms): 78 to 194 s each on 16 vCPUs (AMD EPYC, Intel Xeon).", "RPBE single point on a slab in our DFT code, with a search for lower electronic states, 2 runs (96 to 100 atoms): 130 to 153 s each on 16 vCPUs (AMD EPYC, Intel Xeon).", "searches for saddles and their ends with a learned potential, and not DFT (100 atoms): 17 s on one shared H100.", "rev-vdW-DF2 force constants of an adsorbate by finite differences in our DFT code (100 atoms): 723 s on 16 vCPUs (Intel Xeon)."]}